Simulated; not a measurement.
{"material": "amorphous SiO₂/largely crystalline HfO₂ with an oxide layer of 75% La and 25% Lu", "family": "dipole layers between amorphous silica and largely crystalline hafnia", "design": {"dopant": "Lu", "codopant": "La", "share": 75}, "added_cations_1e14_per_cm2": {"La": 5.44, "Lu": 1.81}, "method": "Learned potentials made this structure. NEP89 quenched the two films, and PET-MAD relaxed them, and then, with every mass set to 25 u, melted the middle of the stack at 5000 K, held it at 3200 K for 4.5 ps, cooled it to 1400 K in 9 ps and then to 100 K, and relaxed it. r²SCAN at 500 eV (PAW, Γ point, dipole correction) then relaxed it for up to 12 steps, towards 0.12 eV/Å. Atoms tagged 0 stayed where the potentials put them, and those tagged 2 moved as one body. The undoped stacks' and crystalline oxides' values were calculated beforehand in the DFT code, with the same PAW files. A threshold shift is the vacuum step of a blank, which is the same stack with a layer of HfO₂, less this stack's.", "check_against_measurements": "This method missed its check: for six elements, differences between mean shifts were 0.32 V off, where 0.25 was allowed and predicting no change gives 0.44. That supports a large change's direction, and not its size. The other quantities are unchecked. No measured shift was compared for Lu.", "limits": "There is no silicon channel, gate metal or fixed charge, and the layer was put at the interface by hand. The potentials have no explicit long-range electrostatics. PET-MAD's energies favour large dipoles more than r²SCAN's do, so it probably exaggerates differences between layers. The slab's free faces can set its gap. The melt's height is fixed by an assumed volume for each oxide, which the added thickness mostly repeats.", "note": "This is one small glass. Its step scatters from glass to glass by 0.6 to 1.2 V, depending on the layer, so only the mean of many is a prediction. A state's shares are as the DFT code divides it among the atoms, and another division would give other shares.", "zero_of_the_shifts": "The blank only adds HfO₂ to HfO₂, which should shift nothing, yet its vacuum step lies 0.26 ± 0.05 V from that of the stack with no layer, for an unknown cause. So the zero of these shifts is unsure by about that much, and those from the blank were mostly more negative than the measured ones.", "threshold_shift_of_all_cells_V": {"mean": -0.518, "standard_error": 0.065, "cells": 128, "mean_from_the_stack_with_no_layer": -0.254}, "r2SCAN": {"vacuum_step_hafnia_less_silica_eV": -0.555, "slab_gap_eV": 3.591, "highest_filled_state_shares": {"O": 0.94, "Si": 0.0, "Hf": 0.06, "Lu": 0.0, "La": 0.0}, "lowest_empty_state_shares": {"O": 0.33, "Si": 0.0, "Hf": 0.13, "Lu": 0.0, "La": 0.54}, "threshold_shift_V": -0.868, "largest_force_left_eV_per_angstrom": 0.113, "dopants": {"La": {"effective_coordination_number": 5.7, "oxygen_bond_angstrom": 2.438, "share_of_its_oxygens_on_Si": 0.15, "share_of_its_oxygens_on_Hf": 0.85}, "Lu": {"effective_coordination_number": 5.2, "oxygen_bond_angstrom": 2.174, "share_of_its_oxygens_on_Si": 0.56, "share_of_its_oxygens_on_Hf": 0.44}}, "Si_O_Si_bridges": 44, "oxygens_on_one_Si": 8, "O_O_bonds": 0}, "structure_from_the_learned_potentials": {"cell_angstrom": [10.5, 10.5, 30.0], "elements": "O O Si O O O O O O Si Si O Si Si Si O O O Si O O O Si O O O Si Si O O Si O O O Si O Si O O Si O O O O O Si O Si O Si Si O O Si Si Si O O O O O Si O O O O Si Si O O O O Hf Hf O Hf O O Hf O Hf O O Hf Hf O Hf O Hf O O O O O O Hf O O O O O Hf O Hf O O Hf Hf O O Hf O O O O O O O O O Hf O O O O Hf O O Hf Hf Hf O O Hf O Hf Hf O O O O O Hf O O O Lu O La La O O La La O O Lu O O O La La O O", "tags": "10000100011111010100010000011110100100011101110110011100100100010010101011121212111122212122221111112211112121212221212212112212111122222222112211111111111111111111", "positions_angstrom": [[5.157, 4.418, 10.408], [2.27, 1.735, 8.662], [4.449, 5.534, 6.464], [8.019, 7.15, 5.472], [8.524, 3.012, 6.696], [9.936, 7.135, 10.354], [5.318, 6.712, 5.724], [0.569, 9.319, 8.912], [6.514, 10.289, 7.962], [2.89, 0.763, 9.826], [1.413, 7.007, 12.861], [5.96, 8.588, 10.097], [0.333, 0.683, 11.633], [5.096, 1.082, 11.898], [6.81, 8.898, 8.779], [10.365, 7.572, 12.836], [5.598, 1.404, 6.099], [8.322, 9.075, 9.39], [6.651, 0.181, 6.364], [6.735, 7.722, 7.67], [9.37, 0.597, 8.115], [4.187, 0.535, 13.081], [8.494, 4.187, 7.809], [1.124, 5.967, 8.587], [9.398, 8.479, 7.163], [2.342, 7.92, 7.441], [1.857, 1.486, 7.074], [9.82, 3.537, 10.483], [4.294, 1.194, 10.479], [1.656, 5.606, 13.672], [9.593, 8.229, 11.547], [7.057, 4.287, 8.509], [3.871, 4.59, 12.689], [2.818, 5.676, 6.37], [5.484, 4.293, 8.854], [3.256, 10.208, 15.575], [4.62, 2.615, 6.597], [8.17, 0.663, 5.927], [8.886, 5.684, 7.393], [6.515, 8.973, 11.571], [2.168, 8.158, 13.7], [5.624, 8.234, 12.678], [1.88, 10.378, 6.842], [6.428, 0.094, 11.731], [10.134, 2.007, 10.939], [0.749, 6.139, 10.175], [4.791, 5.529, 8.06], [2.911, 4.592, 14.008], [6.465, 4.347, 17.073], [1.972, 9.331, 8.076], [1.638, 6.504, 7.121], [6.457, 4.929, 12.661], [1.832, 0.595, 11.033], [8.02, 4.492, 12.952], [9.27, 1.555, 6.792], [6.573, 7.714, 6.05], [1.811, 6.784, 11.266], [0.367, 1.914, 6.515], [4.869, 4.063, 5.864], [8.636, 4.118, 11.466], [4.868, 2.918, 8.198], [9.285, 6.987, 6.51], [3.149, 9.836, 9.068], [7.992, 8.311, 11.954], [9.59, 3.572, 8.837], [6.321, 9.27, 5.577], [5.239, 4.112, 11.989], [9.541, 9.507, 8.419], [5.638, 2.565, 12.225], [3.066, 2.214, 6.277], [0.515, 4.622, 10.713], [0.346, 6.641, 6.119], [4.598, 4.358, 20.425], [9.966, 7.015, 19.099], [10.088, 0.609, 20.937], [3.086, 0.724, 22.991], [6.476, 5.203, 20.59], [8.336, 9.815, 22.512], [3.221, 1.619, 19.173], [6.585, 7.41, 24.526], [1.288, 9.917, 20.464], [4.363, 0.452, 18.046], [10.088, 5.617, 20.854], [10.319, 1.624, 17.915], [10.086, 5.971, 23.002], [3.082, 4.597, 24.476], [8.34, 3.306, 24.099], [8.698, 5.49, 18.595], [4.838, 8.558, 24.096], [10.172, 8.627, 20.264], [1.338, 7.087, 22.71], [4.835, 1.842, 22.706], [4.837, 7.089, 22.708], [3.084, 9.848, 24.459], [2.395, 3.092, 14.29], [8.411, 10.093, 20.332], [10.12, 7.716, 17.208], [3.109, 5.775, 20.81], [3.739, 5.074, 15.341], [2.404, 8.367, 20.132], [10.085, 7.409, 24.525], [3.086, 5.97, 23.002], [4.874, 8.023, 18.588], [1.317, 4.585, 20.336], [2.963, 0.588, 20.859], [0.144, 3.222, 19.351], [6.585, 5.974, 22.999], [8.302, 8.858, 16.864], [10.09, 2.157, 24.519], [1.44, 0.57, 18.723], [8.336, 8.561, 24.097], [6.81, 0.556, 20.848], [8.341, 4.566, 22.519], [1.34, 1.841, 22.7], [1.332, 9.813, 22.512], [9.071, 2.628, 16.665], [6.588, 9.853, 24.468], [8.045, 8.406, 18.963], [4.842, 9.814, 22.513], [10.091, 4.599, 24.477], [3.06, 7.094, 18.906], [3.086, 2.154, 24.526], [7.525, 7.008, 16.315], [4.863, 2.335, 15.987], [4.832, 4.563, 22.52], [4.836, 3.306, 24.101], [4.299, 5.348, 18.572], [6.587, 4.6, 24.47], [4.475, 4.076, 16.891], [4.581, 9.222, 17.001], [2.88, 1.739, 15.646], [5.07, 2.823, 19.156], [8.335, 7.09, 22.708], [10.088, 0.722, 22.992], [6.586, 2.16, 24.522], [1.336, 8.557, 24.097], [6.586, 0.724, 22.994], [3.089, 7.407, 24.528], [10.086, 9.851, 24.467], [8.338, 1.841, 22.706], [0.957, 1.233, 16.064], [2.845, 3.25, 20.391], [1.339, 3.306, 24.098], [1.336, 4.562, 22.517], [9.612, 10.379, 16.948], [2.783, 2.838, 17.415], [7.126, 7.59, 14.231], [8.42, 5.816, 13.838], [9.19, 1.174, 14.693], [6.549, 6.471, 18.519], [5.247, 8.301, 15.321], [1.268, 5.984, 18.833], [6.52, 1.59, 17.754], [8.597, 4.836, 16.09], [8.342, 9.229, 14.842], [8.299, 3.29, 14.007], [4.022, 9.101, 13.804], [8.584, 1.222, 18.968], [2.711, 8.13, 17.197], [0.301, 0.798, 13.228], [1.093, 9.165, 15.962], [8.493, 3.76, 20.32], [10.058, 9.766, 11.296], [6.582, 9.914, 17.076]]}, "structure_after_r2SCAN": {"cell_angstrom": [10.5, 10.5, 30.0], "elements": "O O Si O O O O O O Si Si O Si Si Si O O O Si O O O Si O O O Si Si O O Si O O O Si O Si O O Si O O O O O Si O Si O Si Si O O Si Si Si O O O O O Si O O O O Si Si O O O O Hf Hf O Hf O O Hf O Hf O O Hf Hf O Hf O Hf O O O O O O Hf O O O O O Hf O Hf O O Hf Hf O O Hf O O O O O O O O O Hf O O O O Hf O O Hf Hf Hf O O Hf O Hf Hf O O O O O Hf O O O Lu O La La O O La La O O Lu O O O La La O O", "tags": "10000100011111010100010000011110100100011101110110011100100100010010101011121212111122212122221111112211112121212221212212112212111122222222112211111111111111111111", "positions_angstrom": [[5.172, 4.419, 10.406], [2.27, 1.735, 8.662], [4.449, 5.534, 6.464], [8.019, 7.15, 5.472], [8.524, 3.012, 6.696], [9.945, 7.103, 10.335], [5.318, 6.712, 5.724], [0.569, 9.319, 8.912], [6.514, 10.289, 7.962], [2.904, 0.762, 9.823], [1.428, 6.926, 12.827], [5.957, 8.56, 10.078], [0.348, 0.651, 11.61], [5.137, 1.049, 11.855], [6.81, 8.898, 8.779], [10.392, 7.521, 12.814], [5.598, 1.404, 6.099], [8.321, 9.08, 9.383], [6.651, 0.181, 6.364], [6.735, 7.722, 7.67], [9.37, 0.597, 8.115], [4.229, 0.487, 13.026], [8.494, 4.187, 7.809], [1.124, 5.967, 8.587], [9.398, 8.479, 7.163], [2.342, 7.92, 7.441], [1.857, 1.486, 7.074], [9.832, 3.5, 10.473], [4.32, 1.187, 10.447], [1.643, 5.512, 13.613], [9.62, 8.19, 11.536], [7.057, 4.287, 8.509], [3.88, 4.517, 12.658], [2.818, 5.676, 6.37], [5.484, 4.293, 8.854], [3.253, 10.098, 15.504], [4.62, 2.615, 6.597], [8.17, 0.663, 5.927], [8.886, 5.684, 7.393], [6.545, 8.935, 11.545], [2.202, 8.055, 13.663], [5.645, 8.18, 12.621], [1.88, 10.378, 6.842], [6.47, 0.06, 11.682], [10.157, 1.963, 10.887], [0.754, 6.101, 10.168], [4.791, 5.529, 8.06], [2.9, 4.503, 13.959], [6.476, 4.212, 16.976], [1.972, 9.331, 8.076], [1.638, 6.504, 7.121], [6.477, 4.885, 12.672], [1.85, 0.572, 11.023], [8.04, 4.406, 12.927], [9.27, 1.555, 6.792], [6.573, 7.714, 6.05], [1.833, 6.74, 11.236], [0.367, 1.914, 6.515], [4.869, 4.063, 5.864], [8.631, 4.061, 11.433], [4.868, 2.918, 8.198], [9.285, 6.987, 6.51], [3.149, 9.836, 9.068], [8.015, 8.256, 11.912], [9.59, 3.572, 8.837], [6.321, 9.27, 5.577], [5.264, 4.075, 11.977], [9.541, 9.507, 8.419], [5.686, 2.529, 12.174], [3.066, 2.214, 6.277], [0.526, 4.583, 10.702], [0.346, 6.641, 6.119], [4.592, 4.185, 20.324], [9.978, 6.832, 18.987], [10.091, 0.422, 20.818], [3.084, 0.51, 22.875], [6.48, 5.022, 20.502], [8.333, 9.601, 22.397], [3.237, 1.458, 19.076], [6.582, 7.196, 24.41], [1.302, 9.74, 20.35], [4.375, 0.321, 17.922], [10.093, 5.434, 20.735], [10.322, 1.464, 17.836], [10.083, 5.757, 22.887], [3.079, 4.383, 24.36], [8.337, 3.092, 23.983], [8.721, 5.29, 18.48], [4.835, 8.344, 23.981], [10.191, 8.458, 20.12], [1.335, 6.873, 22.594], [4.832, 1.628, 22.59], [4.834, 6.875, 22.592], [3.081, 9.634, 24.343], [2.381, 3.007, 14.232], [8.409, 9.914, 20.223], [10.117, 7.532, 17.099], [3.101, 5.598, 20.701], [3.724, 4.997, 15.284], [2.43, 8.197, 20.041], [10.082, 7.195, 24.409], [3.084, 5.756, 22.887], [4.886, 7.853, 18.474], [1.322, 4.421, 20.222], [2.968, 0.412, 20.744], [0.148, 3.058, 19.237], [6.582, 5.76, 22.884], [8.302, 8.698, 16.782], [10.087, 1.943, 24.403], [1.461, 0.407, 18.606], [8.334, 8.347, 23.982], [6.813, 0.373, 20.73], [8.338, 4.352, 22.404], [1.338, 1.627, 22.585], [1.329, 9.599, 22.396], [9.039, 2.473, 16.613], [6.586, 9.639, 24.353], [8.056, 8.207, 18.86], [4.839, 9.6, 22.397], [10.088, 4.385, 24.361], [3.072, 6.938, 18.8], [3.083, 1.94, 24.41], [7.507, 6.866, 16.235], [4.859, 2.222, 15.853], [4.829, 4.349, 22.404], [4.833, 3.092, 23.985], [4.306, 5.186, 18.48], [6.584, 4.386, 24.355], [4.488, 3.948, 16.784], [4.596, 9.078, 16.922], [2.872, 1.623, 15.565], [5.101, 2.656, 19.084], [8.332, 6.876, 22.592], [10.085, 0.508, 22.877], [6.583, 1.946, 24.406], [1.334, 8.343, 23.981], [6.583, 0.51, 22.878], [3.086, 7.193, 24.413], [10.083, 9.637, 24.352], [8.335, 1.627, 22.59], [0.938, 1.145, 15.991], [2.845, 3.085, 20.273], [1.336, 3.092, 23.983], [1.334, 4.348, 22.402], [9.631, 10.209, 16.868], [2.818, 2.713, 17.326], [7.12, 7.452, 14.159], [8.501, 5.713, 13.79], [9.161, 1.041, 14.662], [6.561, 6.298, 18.452], [5.25, 8.185, 15.232], [1.28, 5.826, 18.716], [6.529, 1.461, 17.652], [8.627, 4.706, 16.036], [8.334, 9.093, 14.768], [8.284, 3.171, 13.947], [4.036, 9.041, 13.74], [8.582, 1.056, 18.87], [2.71, 8.006, 17.122], [0.304, 0.77, 13.196], [1.098, 9.023, 15.895], [8.489, 3.549, 20.208], [10.076, 9.727, 11.283], [6.6, 9.78, 16.999]]}, "run_times": ["melt and quench of 2 cells with the learned potential PET-MAD, 64 runs (164 atoms): 2,238 to 6,788 s each on 4 vCPUs (AMD EPYC, Intel Xeon).", "r²SCAN relaxation, 128 runs (164 atoms): 142 to 1,430 s each on 16 vCPUs (AMD EPYC, Intel Xeon).", "HSE06 single point, 4 runs (164 atoms): 454 to 847 s each on 16 vCPUs (AMD EPYC, Intel Xeon)."]}